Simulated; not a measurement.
{"formula": "Lu3Y13O24", "space_group": "C2", "property": "second-order optical susceptibility", "method": {"name": "r²SCAN perturbation theory to third order, for the electrons at low frequency with the ions held", "program": "The DFT code, with our own scripts for the figures over directions", "known_error": "In our tests on 17 crystals with gaps over 1.5 eV in r²SCAN, a main entry was typically 15% from the one measured with infrared light and at worst 3 times it, in NaNO₂, and small entries were far rougher."}, "notes": ["The response has local fields but no excitons, and keeps r²SCAN's own gap, which is about 4.5 eV on its k-mesh, though a mesh can miss the band edges.", "d is half of χ⁽²⁾, in Voigt's notation with x along a, y along b and z normal to both. Symmetry, and Kleinman's at low frequency, gives the entries that aren't listed, and all change sign in the inverted crystal.", "A powder's d is Kurtz and Perry's root mean square over orientations, which ignores phase matching. The largest d is a size, without its sign.", "Miller's ratio is the powder's d over the cube of the mean linear susceptibility.", "The remaining notes are on the crystal's structure and ground state.", "The gap in r²SCAN is typically 20 to 30% too narrow, by our tests."], "values": {"powder_d_pm_per_V": 0.18, "largest_d_with_pump_and_harmonic_polarised_alike_pm_per_V": 0.26, "light_polarised_for_that_d": "at θ = 34° from z and φ = 88° from x", "d_pm_per_V": {"d23": 0.24, "d16": -0.18, "d22": -0.06, "d14": 0.01}, "refractive_indices_for_light_polarised": {"at θ = 24° from z and φ = 180° from x": 1.941, "at θ = 66° from z and φ = 0° from x": 1.942, "along b": 1.943}, "miller_ratio_pm_per_V": 0.008}, "structure": {"cell": {"a": 14.93, "b": 10.558, "c": 10.562, "beta": 134.95}, "sites": [["Lu", "2a", 0, 0, 0], ["Lu", "4c", 0.2496, 0.0335, 0.5321], ["Y", "2a", 0, 0.502, 0], ["Y", "2b", 0, 0.0647, 0.5], ["Y", "2b", 0, 0.5656, 0.5], ["Y", "4c", 0.0315, 0.2825, 0.7822], ["Y", "4c", 0.033, 0.7838, 0.2826], ["Y", "4c", 0.2493, 0.0328, 0.0323], ["Y", "4c", 0.2483, 0.2821, 0.2506], ["Y", "4c", 0.2503, 0.784, 0.2519], ["O", "4c", 0.1067, 0.1515, 0.0104], ["O", "4c", 0.1088, 0.4128, 0.7073], ["O", "4c", 0.1105, 0.6533, 0.2095], ["O", "4c", 0.1107, 0.9132, 0.5118], ["O", "4c", 0.1187, 0.8817, 0.9805], ["O", "4c", 0.1209, 0.6857, 0.7612], ["O", "4c", 0.1217, 0.1824, 0.4787], ["O", "4c", 0.1215, 0.3848, 0.2653], ["O", "4c", 0.1516, 0.1425, 0.7814], ["O", "4c", 0.151, 0.9285, 0.2814], ["O", "4c", 0.1516, 0.4231, 0.0222], ["O", "4c", 0.1528, 0.6403, 0.5207]], "relaxed_in": "r²SCAN", "starting_structure": "a guess, made by putting other elements into another crystal's structure, and relaxing or resizing it with learned potentials"}, "ground_state": {"method": "r²SCAN", "program": "dft", "energy_above_hull_meV_per_atom": 2, "magnetic_order": "none"}, "run_times": {"this_property": ["r²SCAN DFPT Raman tensors and χ⁽²⁾ with their ground state (40 atoms, 2×2×2 k-mesh, 18-point k-mesh for the density and further k-points of its own for the field's response): 9.6 min on 16 vCPUs (Intel Xeon)."]}}